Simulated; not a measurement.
{"formula": "Eu3As2S8", "space_group": "R-3c", "property": "surface energy and band edges", "of": {"face": "(1 0 -1 1)", "terminations": ["Eu, with S at 0.21 Å beneath it as cut", "S, with As at 0.47 Å beneath it as cut"]}, "method": {"name": "r²SCAN+rVV10 on a slab, with HSE06 for the band edges that are marked so", "program": "our DFT code", "known_error": "Magnets with a gap are untested, and on ten faces of other crystals ionisation energies were on average 0.8 eV too low in r²SCAN and 0.4 eV off in HSE06, and up to 1.7 and 1.1 too low."}, "notes": ["The slab was started in the crystal's magnetic order, and no other was tried at the face.", "The band edges given are the crystal's own.", "Broken As–S bonds may be left dangling, and a face that rebonds can have a far lower energy and other band edges.", "The surface stress is rough: in our test on one face of a metal, it went from 0.8 to 1.9 N/m with the mesh and the thickness.", "The moments are sizes, for each element's outermost atoms, however deep those lie. Each is within a sphere whose radius is about 0.4 of its atom's shortest bond, so a change in that bond at the face changes the value by that alone.", "The cut breaks 9.3 Eu–S (2.90 to 3.37 Å) and 2.3 As–S (2.18 Å) bonds per nm², for the two new faces together.", "The slab's two sides differ, so its energy and stress are their means, and any pair of numbers is in the order of the terminations.", "The slab's atoms weren't shaken in DFT, so any distortion that orders the orbitals at the face may have been missed. In our tests with a U on six faces whose ions have a choice of orbitals, shaking lowered two surface energies, by 12 and 23%.", "The slab is bare and stoichiometric. A learned potential (PET-OMat) chose its cut and starting positions, from which r²SCAN+rVV10 relaxed it, with its middle held. A reconstruction may have been missed.", "The remaining notes are on the crystal's structure and ground state.", "r²SCAN can make the volume of a compound of divalent Eu 5% too small.", "r²SCAN puts europium's filled 4f states too high, so the real gap may be much wider than r²SCAN's.", "r²SCAN+rVV10 can choose the wrong magnetic order, or give one to a crystal that really has none."], "caution": "Some of these results are doubtful; see the notes after them.", "values": {"mean_surface_energy_J_per_m2": 0.43, "ionisation_energy_eV": [4.01, 4.74], "electron_affinity_eV": [3.72, 4.45], "ionisation_energy_hse06_eV": [5.03, 5.57], "electron_affinity_hse06_eV": [3.41, 3.95], "work_function_eV": [3.86, 4.59], "mean_tensile_surface_stress_averaged_over_directions_N_per_m": 0.7, "outer_atoms_move_out_from_slab_middle_A": [{"Eu": -0.67}, {"S": 0.14}], "moment_within_spheres_of_topmost_atoms_μB": [{"Eu": 6.7}, {"Eu": 6.67}], "their_moment_within_spheres_in_the_crystal_μB": [{"Eu": 6.77}, {"Eu": 6.77}]}, "structure": {"cell": {"a": 9.078, "c": 27.301}, "sites": [["Eu", "18e", 0.3216, 0, 0.25], ["As", "12c", 0, 0, 0.1599], ["S", "12c", 0, 0, 0.0788], ["S", "36f", 0.0369, 0.2435, 0.6858]], "relaxed_in": "r²SCAN+rVV10", "starting_structure": "a measured one from the Crystallography Open Database", "slab": {"atoms": 78, "thickness_A": 22.7, "surface_cell": {"a": 9.08, "b": 10.5, "gamma": 115.6}}}, "ground_state": {"method": "r²SCAN+rVV10", "program": "our DFT code", "energy_above_hull_meV_per_atom": 39, "magnetic_order": "antiferromagnetic", "kind_of_order_is_decided_in_this_method": false}, "notes_on_the_results": {"notes": ["Relaxing forms new S–S bonds of 2.03 Å.", "It moves S atoms by up to 1.8 Å, so the values are of a face that has rearranged, and may no longer end as it was cut.", "The slab has no gap. That may be because its faces have states of their own or charge passes between them, but also because its d or f electrons have filled other orbitals than in the crystal, so all its values are doubtful.", "The band edges in HSE06 rest on its gap for the crystal, of 1.62 eV. With divalent europium this gap depends on the code: VASP's is usually about 0.3 eV narrower than our DFT code's.", "HSE06 was run on a mesh that is coarse for a slab with no gap, so its band edges are less sure.", "Another cut of this face, which the learned potential puts about as low or lower, wasn't calculated to the end or failed a check.", "The remaining notes are on the crystal's structure and ground state.", "Its volume ends 5% smaller than in the measured structure from which it began, which is beyond the usual error.", "The magnetic order is undecided, since the lowest states are too close to rank with confidence.", "The gap depends on the order: in r²SCAN+rVV10 and on the same k-points, another state, with a net moment of 7.0 μB per formula unit, has a gap that is 0.07 eV narrower."]}, "run_times": {"this_property": ["The learned potential PET-OMat, first guess at the structure, which DFT may not use (26 atoms): 9 s on 4 vCPUs (AMD EPYC).", "The learned potential PET-OMat, screening and relaxations of candidate slabs, 4 runs: from 52 s (at most 96 atoms, 1 face) to 4.2 min (at most 200 atoms, 4 faces) on 16 vCPUs, summing to 11 min.", "Our DFT code, r²SCAN+rVV10 relaxation in a fixed cell, 13 runs (spin-polarised, cell with vacuum): from 1.9 min (52 atoms, 9 k-points, 7 steps) to 16 min (78 atoms, 16 k-points, 9 steps) on 16 vCPUs (AMD EPYC), summing to 69 min.", "Our DFT code, r²SCAN+rVV10 single point, 16 runs (spin-polarised): from 35 s (52 atoms, 4 k-points, cell with vacuum) to 12 min (78 atoms, 36 k-points, cell with vacuum) on 16 vCPUs, summing to 59 min.", "Our DFT code, r²SCAN+rVV10 single point, 2 runs (78 atoms, 36 k-points, spin-polarised, cell with vacuum): 6.5 to 12 min each on 32 vCPUs.", "Our DFT code, r²SCAN+rVV10 single point with band energies, 3 runs (spin-polarised): from 14 s (26 atoms, 16 k-points, bands at 1 k-point) to 3.2 min (78 atoms, 12 k-points, bands at 12 k-points, cell with vacuum) on 16 vCPUs (AMD EPYC), summing to 3.7 min.", "Our DFT code, HSE06 single point with band energies (26 atoms, 16 k-points, bands at 1 k-point, spin-polarised): 49 s on 32 vCPUs (AMD EPYC).", "Our DFT code, HSE06 single point, 2 runs (52 atoms, spin-polarised, cell with vacuum): 4.1 min (4 k-points) and 11 min (9 k-points) on 16 vCPUs (AMD EPYC).", "Our DFT code, HSE06 single point (52 atoms, 6 k-points, spin-polarised, cell with vacuum): 9.6 min on 32 vCPUs (Intel Xeon).", "Together these used 57 vCPU-hours.", "These runs were for 5 cuts of its faces together."]}}